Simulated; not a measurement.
{"material": "amorphous In₆₂Sn₃₈ oxide", "nominal_atomic_percent": {"In": 23.05, "O": 62.83, "Sn": 14.13}, "how_its_cells_were_made": "The learned potential PET-MAD-S 1.6 cooled 6 melts of about 100 atoms (starting temperature 3500 to 4000 K) at 78 to 240 K/ps, with its pressure corrected to DFT's, to 45% of their starting temperature, and then to 300 K in a few ps. VASP, in r²SCAN+rVV10 without spin, then relaxed each glass's atoms and volume at 0 K. Springs kept the hot anions from pairing. So fast a quench leaves more disorder than a real glass has, and the composition may really crystallise or unmix.", "cell": "Number 2 of 6. One cell's values scatter about the glass's.", "atoms_in_the_cell": {"In": 24, "O": 64, "Sn": 14}, "structure": {"method": "A learned potential's quench, last relaxed in r²SCAN+rVV10 by our DFT code.", "cubic_cell_side_angstrom": 11.02, "positions_angstrom": {"In": [[5.95, 2.27, 7.59], [4.51, 0.28, 4.08], [5.61, 8.43, 4.25], [10.09, 7.13, 7.79], [2.45, 5.9, 4.39], [4.24, 0.29, 0.19], [4.15, 10.26, 7.53], [3.88, 2.91, 2.67], [10.53, 7.14, 2.12], [1.82, 6.81, 10.52], [0.22, 9.93, 10.99], [5.01, 7.8, 10.35], [10.91, 4.01, 3.42], [0.69, 4.31, 8.19], [8.47, 8.61, 10.21], [5.18, 4.88, 5.78], [7.11, 10.17, 1.74], [10.31, 1.33, 5.57], [9.62, 1.17, 1.68], [9.49, 1.82, 9.11], [0.3, 10.03, 7.74], [3.77, 4.21, 10.04], [3.18, 8.69, 1.98], [7.83, 5.79, 4.46]], "O": [[3.77, 0.35, 9.28], [6.03, 0.23, 7.94], [10.52, 8.51, 3.7], [1.11, 6.45, 8.34], [8.01, 4.36, 10.58], [2.71, 2.28, 10.74], [2.8, 1.59, 4.38], [10.29, 3.25, 1.49], [6.02, 6.18, 0.3], [4.34, 9.82, 5.45], [2.36, 9.06, 7.93], [8.62, 7.02, 5.95], [4.13, 4.74, 3.69], [1.63, 4.78, 10.67], [0.95, 5.83, 2.9], [2.81, 0.96, 7.1], [3.97, 7.31, 3.38], [9.1, 6.97, 0.6], [2.04, 7.62, 5.53], [3.47, 0.81, 2.05], [3.45, 6.84, 0.9], [1.75, 2.97, 2.37], [9.52, 0.47, 7.6], [4.5, 4.05, 1.03], [5.02, 8.19, 8.06], [6.61, 9.04, 11.01], [6.35, 5.45, 7.62], [8.15, 6.86, 8.84], [7.95, 0.81, 2.82], [6.6, 6.17, 2.79], [10.56, 8.59, 6.38], [3.63, 9.31, 0.07], [7.94, 9.17, 8.13], [5.55, 3.09, 9.61], [8.53, 1.6, 10.87], [1.45, 4.11, 5.04], [0.84, 10.83, 5.84], [0.2, 2.79, 9.63], [8.99, 10.7, 5.27], [6.07, 0.92, 0.73], [0.55, 2.46, 6.93], [7.64, 8.64, 3.27], [9.36, 2.97, 4.51], [7.06, 1.43, 5.83], [10.83, 1.01, 3.52], [6.94, 4.07, 5.0], [9.24, 5.56, 2.93], [0.65, 0.74, 0.98], [7.93, 2.89, 8.18], [0.71, 0.18, 9.36], [4.49, 2.99, 6.29], [9.8, 5.03, 7.88], [2.62, 3.46, 8.25], [6.97, 9.15, 5.83], [9.27, 10.05, 0.74], [10.49, 8.68, 9.34], [5.5, 1.98, 3.56], [5.16, 9.79, 2.68], [1.99, 9.87, 3.26], [6.01, 6.8, 5.46], [7.28, 3.59, 1.94], [3.58, 6.37, 9.35], [1.0, 8.18, 0.87], [3.37, 5.65, 6.41]], "Sn": [[2.47, 2.67, 6.09], [8.86, 8.8, 4.84], [2.17, 1.51, 8.93], [7.68, 10.79, 6.87], [1.61, 0.86, 2.83], [7.93, 4.83, 8.65], [1.01, 9.13, 4.89], [0.98, 3.06, 0.49], [6.83, 7.57, 7.25], [7.41, 2.38, 4.02], [6.84, 2.67, 0.18], [2.93, 7.21, 7.51], [7.82, 5.54, 1.25], [4.78, 5.83, 2.01]]}}, "density": {"method": "The volume that VASP's r²SCAN+rVV10 gave after the learned potential's quench.", "known_error": "It was 4% from the measured density (root mean square) in 45 oxide glasses and dense films.", "g_per_cm3": 6.75}, "thermal_conductivity": {"method": "Calculated by the harmonic theory of Allen and Feldman, in r²SCAN+rVV10 without spin, by our plane-wave PAW DFT code. That relaxed the cell's atoms again at its volume, to 0.003 eV/Å, and found its force constants by perturbation theory, at 500 eV and Γ. They were interpolated to 4×4×4 wavevectors, with the long-ranged forces of the Born charges. A mode's diffusivity sums its couplings to the others by the heat flux, and we gave that sum's delta function a Gaussian's standard deviation of 0.98 meV, which is four spacings of the lower half of the modes. The modes have Bose–Einstein statistics, and the structure is frozen at every temperature. Anharmonicity, the long free paths of sound waves, any electrons' heat and a film's interfaces are left out.", "known_error": "It usually reads low, and it failed its check on films. For about 55 bulk oxide glasses at room temperature, it gave a median 0.8 of the measured value, and 0.65 to 1.1 for eight in ten. About a quarter of those were measured as diffusivities, which we multiplied by our own heat capacities. For 19 oxide and nitride films the median was 0.8 too, but that range was 0.5 to 1.6, and it predicted the changes between one laboratory's films no better than assuming none. In–Zn and In–Ga–Zn oxides read 0.45 to 0.75, and no oxide of Hf or Zr could be checked. Other temperatures are nearly unchecked, and the cold values can be much lower still, as Si₃N₄'s was at 100 K.", "at_300_k_w_per_m_k": 0.798, "along_x_y_and_z_at_300_k_w_per_m_k": [0.783, 0.83, 0.781], "by_temperature_w_per_m_k": {"100 K": 0.44, "150 K": 0.584, "200 K": 0.683, "250 K": 0.751, "300 K": 0.798, "400 K": 0.854, "500 K": 0.885, "600 K": 0.903}}, "dielectric_response": {"method": "Perturbation theory in r²SCAN+rVV10 by our DFT code, on a shifted 2×2×2 mesh, with the ions' part from the harmonic modes at Γ. One soft mode can dominate that part in a cell.", "known_error": "These weren't themselves checked against measurements. In 356 oxide cells both constants were a median 2% above those of a method in VASP, whose static constant erred by about 25% against measured oxides. That one was 1.6 to 1.8 times too high for five of nine films with much La or Zr, and only 0.4 to 0.6 of the four highest measured constants, those of Nb₂O₅, SrTa₂O₆, LaLuO₃ and a bismuth borate.", "electronic_dielectric_constant": 4.47, "static_dielectric_constant": 15.5, "mean_born_charges_e": {"In": 3.33, "O": -2.13, "Sn": 4.01}}, "notes_on_the_results": {"remarks": ["1 of the 6 melts showed Bragg peaks at first, and ended amorphous only when cooled again, faster."]}, "run_times": ["r²SCAN+rVV10 relaxation, perturbation theory with a field and Allen–Feldman sums in our DFT code (102 atoms): 767 s on 16 vCPUs (AMD EPYC)."]}